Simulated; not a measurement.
{"formula": "La3IrAu", "space_group": "Cmcm", "property": "Mössbauer parameters", "of": {"nucleus": "193Ir"}, "method": {"name": "r²SCAN", "program": "dft", "known_error": "These runs use's own PAW data, which differ from the ground state's."}, "notes": ["Spin–orbit coupling is left out, which can move the gradients at and beside Ir and Au. In our tests it moved some heavy elements' by next to nothing, and Bi's in Bi₂Se₃ by over half.", "Where the asymmetry is near 1, the signs and Vzz's axis say little."], "structure": {"cell": {"a": 4.207, "b": 13.44, "c": 10.76}, "sites": [["La", "4c", 0, 0.0822, 0.25], ["La", "8f", 0, 0.3638, 0.0599], ["Ir", "4a", 0, 0, 0], ["Au", "4c", 0, 0.7497, 0.25]], "relaxed_in": "r²SCAN", "starting_structure": "a calculated one from the Alexandria database"}, "values": {"sites": {"Ir": {"isomer_shift_mm_per_s": 3.93, "quadrupole_splitting_mm_per_s": 1.18, "Vzz_1e21_V_per_m2": 6.74, "asymmetry": 0.92, "Vzz_axis": "along a"}}}, "ground_state": {"method": "r²SCAN", "program": "dft", "energy_above_hull_meV_per_atom": 12, "magnetic_order": "none"}, "notes_on_the_results": {"notes": ["The parameters are for atoms at rest. Velocities are for the γ ray of 73 keV. The splitting has the sign of eQVzz, for the ground level's tabulated quadrupole moment Q of +751 mb (Stone, IAEA, INDC(NDS)-0833, 2021).", "By Löwdin's projections in the DFT code, Ir's d orbitals hold 8.08 electrons, and dxy + dx²−y² − (dxz + dyz)/2 − dz² is +0.02, with z along the axis of Vzz. These counts move charge from anions to cations, so they compare only between sites with like neighbours, and to about 0.03 electron. A positive imbalance makes Vzz more positive, but uneven p orbitals, which aren't counted, often outweigh it.", "The isomer shift is against Ir metal, from the density at the nucleus by a straight line that is fitted to the measured shifts of 7 sites. So few sites make the known error itself unsure, and five of them are complex ions, which we calculated in salts of our own choice."]}, "run_times": {"this_property": ["r²SCAN single point with electric field gradients (10 atoms, 1,280 k-points): 5.7 min on 4 vCPUs (Intel Xeon).", "r²SCAN single point with electric field gradients on a coarser k-mesh as a check (10 atoms, 600 k-points): 2.5 min on 4 vCPUs (Intel Xeon).", "r²SCAN single point (10 atoms, 288 k-points): 48 s on 4 vCPUs (AMD EPYC).", "Together these used 36 vCPU-minutes."]}}